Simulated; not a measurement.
{"formula": "TiVCoAl", "space_group": "F-43m", "property": "magnetic ground state among collinear orders", "method": {"name": "r²SCAN", "program": "dft", "known_error": "On insulators without a U in our tests, it told rightly whether a magnet has a net moment or is an antiferromagnet in 124 of 135, missed measured ordered moments by 0.4 μB on average, and gave an order to 9 of 22 that really have none. Its competing phases and elements may have used any of our builds. Put on one zero, their energies agreed within 0.13 meV per atom in nine of ten, but about one magnetic run in fifty ended in another state."}, "notes": ["The moments are spins alone, and a site's is that within a sphere whose radius is about 0.4 of its atom's shortest bond.", "r²SCAN puts the magnetic metals Cr, Fe and Co too low in energy beside many of their compounds, so one that has been made can seem unstable, most of all where that element is among its competing phases.", "In an intermetallic compound, boride, carbide or silicide of a transition metal, the gap in r²SCAN can be too wide as well as too narrow."], "caution": "Some of these results are doubtful; see the notes after them.", "structure": {"cell": {"a": 6.008}, "sites": [["Ti", "4a", 0, 0, 0], ["V", "4c", 0.25, 0.25, 0.25], ["Co", "4d", 0.75, 0.75, 0.75], ["Al", "4b", 0.5, 0.5, 0.5]], "relaxed_in": "r²SCAN", "starting_structure": "a calculated one from the Open Quantum Materials Database"}, "values": {"magnetic_order": "ferromagnetic", "kind_of_order_is_decided_in_this_method": true, "net_moment_μB_per_formula_unit": 3.0, "magnetisation_T": 0.64, "site_moments_μB": {"Ti": 0.3, "V": 2.21, "Co": -0.06}, "list_of_orders": [{"order": "parallel spins", "energy_meV_per_magnetic_atom": 0}, {"order": "spins opposed in 1/4 of the V–V pairs at 4.25 Å and half at 6.01 Å", "energy_meV_per_magnetic_atom": 78}, {"order": "spins opposed in half of the V–V pairs at 4.25 Å and all at 6.01 Å", "energy_meV_per_magnetic_atom": 136}, {"order": "spins opposed in 2/3 of the V–V pairs at 4.25 Å and 1/3 at 6.01 Å", "energy_meV_per_magnetic_atom": 186}]}, "ground_state": {"method": "r²SCAN", "program": "dft", "energy_above_hull_meV_per_atom": 31}, "notes_on_the_results": {"notes": ["By their coarse meshes of k-points, the list's energies can be several meV off.", "This is the lowest state found from six collinear starts. The list's distances and energies, per V, are from rougher runs with fewer k-points, on the structure relaxed from parallel spins. With the two compared states relaxed and with the full k-points, the best other state of short period (spins opposed in half of the pairs at 4.25 Å and all at 6.01 Å) lies 136 meV per V higher. An order that turns over less often, as with two layers up and two down, or unevenly, as with one spin in four, lies closer to parallel spins, at +78 meV per V in the rougher runs, but isn't counted as the best other state. The list leaves out further states, from +202 up."]}}